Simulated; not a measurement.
{"material": "amorphous Sb₂₂Ge₁₂S₅₃Se₁₃", "family": "selector and phase-change alloys", "design": {"base": "S", "second": "Ge", "second_percent": 12, "third": "Se", "third_percent": 13, "fourth": "Sb", "fourth_percent": 22}, "nominal_atomic_percent": {"Ge": 12.0, "S": 53.0, "Sb": 22.0, "Se": 13.0}, "method": "One cell of this glass, which learned potentials quenched from the melt and DFT then relaxed. One cell's values scatter about the glass's. The melts were cooled under a load, which was chosen to bring six trial glasses near their measured densities. So fast a quench leaves more disorder than a real glass has, and the composition may really crystallise or unmix. VASP then calculated the cells in r²SCAN+rVV10 at one k-point, without spin. A learned potential proposes how the ions follow a strain or a field, and directions in which it slides are pinned. That can leave one cell's modulus a fifth too high. The moduli are Voigt's averages, an upper bound. Neighbours are counted within 0.4 Å of the sum of their covalent radii but not across four-membered rings, and their means are over the atoms. The mean bond length averages each kind of bond's median. The formation energy is from the elements' crystals and molecules, with no correction. The electrons' responses are plain r²SCAN's. The spectrum is of independent electrons on a finer mesh, with the empty bands raised by HSE06's shift. Tauc's line is fitted where α is 100,000 to 400,000 per cm. The index is at 1550 nm, from that spectrum alone. The index leaves out the defects' absorption, below the Tauc gap or under 0.25 eV in r²SCAN. A nearly gapless cell's index can be a fifth from the others'.", "check_against_measurements": {"summary": "Against measurements on chalcogenide films and glasses, this method's mean error, and its root-mean-square error in a change, were: density 3% low and 4% (32 cases, and 1 with no value); Young's modulus 14% low and 20% (32 cases); index 7% high and 11% (18 cases); dielectric constant κ 4% high and 24% (8 cases, and 2 with no value); Tauc gap 22% low and 29% (27 cases). Over amorphous materials of all sorts, they were 1% high and 2% for 50 bond lengths, and 1% high and 13% for 53 coordination numbers. Between like materials the Tauc gap did no better than predicting no change. There were too few cases to judge dielectric constant κ. No formation energy or thermal conductivity was compared.", "properties": {"density": {"bar": "met", "least_change_taken_as_resolved": "10%"}, "Young's modulus": {"bar": "missed, with an error in a change of 20%, against a bar of 13% and 44% for predicting no change", "least_change_taken_as_resolved": "22%"}, "refractive index": {"bar": "missed, with an error in a change of 11%, against a bar of 3.5% and 22% for predicting no change", "least_change_taken_as_resolved": "13%"}, "mean bond length": {"bar": "missed, with an error in a change of 2.7% among films, against a bar of 2% and 22% for predicting no change", "least_change_taken_as_resolved": "4%"}, "mean coordination number": {"bar": "missed, with an error in a change of 13% (15% among films), against a bar of 10% and 69% for predicting no change", "least_change_taken_as_resolved": "17%"}}, "failed": {"Tauc gap, between like materials": "an error in a change of 29%, against a bar of 9% and 24% for predicting no change"}}, "atoms_in_the_cell": {"Ge": 12, "S": 53, "Sb": 22, "Se": 13}, "density_g_per_cm3": 3.678, "mean_coordination": 2.54, "mean_bond_length_angstrom": 2.403, "formation_energy_ev_per_atom": -0.187, "failures": ["It gave no elastic constants. They came out unstable, which this method's noise can cause."], "structure_from_the_learned_potential": {"cubic_cell_side_angstrom": 13.969, "positions_angstrom": {"Ge": [[1.838, 11.528, 1.834], [9.864, 6.764, 12.918], [3.685, 8.648, 5.407], [1.392, 8.154, 0.571], [10.197, 6.926, 6.156], [10.7, 10.189, 5.035], [6.891, 5.471, 11.305], [13.506, 12.031, 4.217], [7.23, 0.948, 5.995], [2.02, 8.347, 8.466], [2.334, 13.913, 7.955], [1.249, 11.334, 9.93]], "S": [[9.405, 3.649, 9.216], [5.814, 6.438, 3.048], [3.585, 7.81, 0.701], [0.313, 4.624, 10.626], [0.669, 11.987, 11.939], [0.918, 7.708, 12.417], [10.073, 4.829, 5.492], [7.269, 12.646, 6.084], [12.726, 13.216, 2.507], [5.071, 10.302, 4.827], [11.121, 11.949, 10.196], [8.593, 6.913, 7.67], [12.773, 9.914, 4.286], [6.519, 0.045, 9.181], [12.765, 2.448, 13.296], [3.713, 8.481, 9.902], [12.94, 13.327, 5.888], [11.332, 3.56, 0.279], [2.344, 9.766, 6.795], [1.69, 2.002, 7.624], [10.675, 10.283, 7.247], [5.354, 5.303, 12.895], [13.685, 0.854, 10.169], [11.365, 8.377, 13.029], [3.285, 13.703, 10.11], [1.647, 13.614, 1.045], [0.648, 12.456, 8.135], [0.222, 6.662, 1.714], [9.613, 6.223, 1.083], [9.376, 0.954, 2.254], [2.24, 1.023, 4.073], [1.738, 11.598, 4.044], [1.613, 6.231, 7.886], [6.246, 1.52, 4.087], [4.665, 6.968, 6.512], [3.695, 2.664, 11.009], [3.518, 11.645, 10.121], [6.705, 12.239, 2.408], [3.857, 13.294, 6.516], [7.848, 10.888, 9.244], [8.035, 7.365, 11.755], [10.942, 5.331, 11.589], [9.704, 11.942, 4.17], [12.71, 2.781, 4.191], [7.603, 3.511, 0.837], [2.284, 7.798, 3.97], [0.392, 10.133, 0.921], [3.867, 11.098, 1.063], [1.763, 4.358, 4.856], [2.022, 4.395, 13.605], [9.621, 8.296, 4.439], [9.193, 1.842, 6.138], [5.977, 4.636, 4.048]], "Sb": [[3.228, 2.55, 5.709], [8.004, 3.138, 3.307], [0.906, 2.856, 3.082], [5.345, 2.192, 12.837], [10.887, 8.323, 1.55], [9.365, 2.01, 0.092], [9.08, 11.975, 1.708], [11.508, 0.618, 4.202], [3.196, 5.024, 11.551], [5.676, 10.012, 2.448], [1.411, 0.356, 11.925], [9.394, 12.265, 8.034], [4.117, 13.954, 1.509], [9.5, 10.818, 11.791], [5.673, 12.019, 7.875], [13.22, 5.719, 8.493], [12.49, 2.927, 10.608], [5.732, 8.036, 8.449], [8.202, 4.409, 7.073], [10.526, 0.139, 11.311], [13.884, 5.633, 13.279], [3.395, 6.111, 2.491]], "Se": [[12.469, 7.433, 6.655], [11.418, 11.306, 13.6], [0.164, 9.284, 9.584], [12.511, 3.474, 7.791], [8.341, 13.08, 12.339], [5.939, 1.727, 7.909], [4.822, 13.607, 12.993], [7.953, 3.336, 10.846], [8.57, 9.46, 1.175], [4.091, 2.606, 1.079], [11.907, 13.63, 13.455], [5.791, 5.552, 9.198], [11.314, 6.784, 9.913]]}}, "structure_relaxed_by_dft": {"cubic_cell_side_angstrom": 14.15, "positions_angstrom": {"Ge": [[1.844, 11.534, 1.719], [10.206, 7.018, 12.717], [3.679, 8.667, 5.536], [1.445, 8.055, 0.542], [10.412, 7.068, 6.13], [10.849, 10.36, 5.018], [7.171, 5.559, 11.376], [13.693, 12.24, 4.128], [6.966, 0.884, 6.025], [2.106, 8.477, 8.611], [2.421, 14.004, 8.179], [1.219, 11.43, 10.018]], "S": [[9.454, 3.834, 9.043], [5.577, 6.175, 3.329], [3.614, 7.743, 0.908], [0.427, 4.572, 10.73], [0.331, 12.07, 11.942], [0.992, 7.443, 12.588], [10.066, 4.965, 5.551], [7.444, 12.825, 6.292], [13.063, 13.631, 2.492], [5.026, 10.324, 4.861], [11.28, 12.172, 10.48], [8.807, 7.274, 7.674], [12.891, 10.153, 4.131], [6.696, 0.077, 9.371], [12.452, 2.614, 13.614], [3.761, 8.578, 10.098], [12.979, 13.443, 5.85], [11.634, 2.985, 1.289], [2.474, 9.907, 6.95], [1.706, 1.891, 7.84], [10.827, 10.464, 7.254], [5.825, 5.348, 13.151], [13.685, 0.781, 9.967], [11.486, 8.834, 12.539], [3.173, 13.821, 10.373], [1.805, 13.581, 0.857], [0.719, 12.525, 8.17], [0.226, 6.618, 1.706], [10.271, 6.534, 0.67], [8.18, 1.119, 1.722], [2.105, 0.945, 4.211], [1.727, 11.657, 3.938], [1.794, 6.366, 7.96], [5.568, 0.909, 4.31], [4.718, 7.055, 6.699], [4.212, 2.552, 11.546], [3.448, 11.772, 10.393], [6.712, 12.178, 2.594], [3.953, 13.429, 6.726], [8.02, 11.106, 9.402], [8.289, 7.492, 11.621], [11.246, 5.479, 11.479], [9.843, 12.125, 4.149], [12.832, 2.746, 4.556], [8.232, 4.519, 2.076], [2.175, 7.807, 4.189], [0.506, 10.105, 0.667], [3.966, 11.081, 1.088], [1.767, 4.294, 5.087], [2.253, 4.188, 13.936], [9.909, 8.418, 4.383], [8.5, 2.258, 5.214], [5.703, 4.533, 4.509]], "Sb": [[3.2, 2.374, 5.887], [6.895, 2.716, 3.158], [0.808, 2.827, 3.352], [5.906, 2.05, 13.284], [11.305, 9.013, 0.895], [9.229, 2.989, 0.497], [9.155, 12.204, 1.712], [11.667, 0.628, 4.194], [3.603, 4.883, 11.984], [5.765, 9.952, 2.559], [0.817, 0.29, 12.03], [9.591, 12.427, 8.194], [4.337, 13.685, 1.518], [9.74, 11.191, 12.283], [5.858, 12.189, 8.15], [13.584, 5.955, 8.549], [12.725, 3.042, 10.181], [5.746, 8.184, 8.637], [8.136, 4.899, 7.121], [10.746, 0.305, 11.324], [0.106, 5.351, 13.508], [3.118, 6.031, 2.7]], "Se": [[12.718, 7.498, 6.591], [11.555, 11.696, 14.146], [0.231, 9.316, 9.771], [12.988, 3.684, 7.656], [8.676, 13.665, 12.62], [6.081, 1.754, 8.102], [5.228, 13.682, 13.266], [8.22, 3.446, 10.821], [8.77, 9.721, 1.029], [4.718, 2.601, 1.4], [12.356, 0.316, 13.479], [5.923, 5.669, 9.352], [11.425, 6.777, 9.717]]}}, "run_times": ["melt and quench on a learned NEP in LAMMPS, and an anneal on PET-MAD-S 1.6, 6 runs (100 atoms): 1,151 to 1,199 s each on 4 vCPUs (AMD EPYC).", "r²SCAN+rVV10 relaxation in VASP, 6 runs (100 atoms): 498 to 2,830 s each on 16 vCPUs (AMD EPYC).", "r²SCAN response to a field in VASP, 4 runs (100 atoms): 1,514 to 2,933 s each on 16 vCPUs (AMD EPYC).", "r²SCAN+rVV10 force constants in VASP, 4 runs (100 atoms): 380 to 635 s each on 16 vCPUs (AMD EPYC, Intel Xeon).", "r²SCAN+rVV10 elastic constants in VASP, 5 runs (100 atoms): 832 to 1,408 s each on 16 vCPUs (AMD EPYC, Intel Xeon).", "HSE06 levels in VASP, 4 runs (100 atoms): 148 to 256 s each on 16 vCPUs (AMD EPYC, Intel Xeon).", "r²SCAN optical spectrum in VASP, 4 runs (100 atoms): 360 to 624 s each on 16 vCPUs (AMD EPYC, Intel Xeon).", "r²SCAN+rVV10 elastic constants in VASP, with no result: 1,074 s on 16 vCPUs (AMD EPYC)."]}